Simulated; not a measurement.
{"formula": "Mn2N", "space_group": "P4_2/mnm", "property": "magnetic moments under pressure", "method": {"name": "r²SCAN, from cells of slightly less and more volume with the shape and atoms relaxed, at 0 K", "program": "dft", "known_error": "In our tests of r²SCAN on three strongly magnetic metals, the net moment's fall with pressure was within 12% of the measured one in two of them, but three times too small in YFe₂, and in 29 crystals whose d ln m/d ln V was 1 or more, another meta-GGA found no magnetic order in half, and typically differed by a factor of two in the rest."}, "notes": ["r²SCAN can give V, Cr or Mn moments that are too large, or that the real metal lacks, and may then make it far too soft. In one test, on ten metals in which a third or more of the atoms were of those elements and had at least 1 μB, three bulk moduli were 24 to 43% below the measured ones, and the rest within 18%.", "The remaining notes are on the crystal's structure and ground state.", "r²SCAN can give a metal moments that are too large, or that the real one lacks, and can choose the wrong order.", "r²SCAN's large moments on Mn made several metals' volumes over 5% too large in our tests."], "values": {"log_moment_slope_with_log_volume": 0.73, "hydrostatic_bulk_modulus_GPa": 124}, "structure": {"cell": {"a": 4.81, "c": 2.951}, "sites": [["Mn", "4f", 0.2972, 0.2972, 0], ["N", "2a", 0, 0, 0]], "relaxed_in": "r²SCAN", "starting_structure": "a calculated one from the Alexandria database"}, "ground_state": {"method": "r²SCAN", "program": "dft", "energy_above_hull_meV_per_atom": 5, "magnetic_order": "antiferromagnetic"}, "notes_on_the_results": {"notes": ["With 2% less and more volume (steps of 0.02 in ln V), and the shape and atoms relaxed, in the same magnetic order, the pressure changes by +2.58 and −2.37 GPa, which is a bulk modulus of 124 GPa. Each 1% of volume changes a by 0.33% and c by 0.34%.", "The integral of the spin density's size, which is 2.54 μB per atom, changes by −1.48% when squeezed and by +1.43% when stretched, so d ln m/d ln V is 0.73.", "The remaining notes are on the crystal's structure and ground state.", "The crystal's relaxation began in space group Pnnm with 6 atoms in the primitive cell, and ended within 0.03 Å of the higher symmetry of space group P4_2/mnm."]}, "run_times": {"this_property": ["r²SCAN relaxation in a fixed cell, 6 runs (12 atoms, 9×9×9 k-mesh, spin-polarised): from 18 s (3 steps) to 42 s (4 steps) on 16 vCPUs (AMD EPYC), summing to 2.9 min."]}}